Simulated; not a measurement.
{"formula": "BaLa2Rh", "space_group": "R3m", "property": "orbital make-up of the electronic states", "method": {"name": "r²SCAN, with Löwdin's projections of the states", "program": "our DFT code", "known_error": "In our tests on 61 crystals, our DFT code and VASP agreed within 0.05 eV on a centre and 1 point on a share nine times in ten, but another choice of orbitals often changes a share by 10 to 60% of itself, and typically moves a centre by 0.1 eV, or by 0.3 for an early metal's d and 0.7 for a metal's p."}, "notes": ["Our DFT code projects the states on free atoms' orbitals, made orthogonal by Löwdin's method, and our own script averages over energy, so counts and shares are approximate.", "A shell's centre is the mean energy of the middle 80% of its filled states, over all its element's atoms, and its marks are the means around their 10% and 90% points. Its count includes its share of the bonds, so a formally empty shell has one too.", "Energies are from the Fermi level, and states are counted down to −12 eV, or −17 for Ba 5p and La 5d. A shell may have gaps between its marks, so its centre is a mean and needn't be a level. Weight in a distant band can pull a mark far out, and the centre too.", "Densities of states are of both spins, and are converged to about 5%, except beside narrow peaks and in dips. Those at the Fermi level are averaged over about 0.1 eV, so beside a steep edge they take in its tail.", "The rest of the states lies in shells that aren't named, such as most elements' outer s, or in no orbital, as between the atoms. Most metals' empty p shells aren't projected on, so their neighbours' counts and shares take in part of that weight.", "The empty d shell of Ba is projected on for the shares, and not for the counts.", "The d shells of Ba and La are wide enough to take in part of the neighbours' states, so their weight in the filled states and at the Fermi level can be too high.", "The f shell of La is empty in the free atom, so its count is mixed in from other states, and its weight in the filled states and at the Fermi level depends much on the projection.", "These states are calculated without spin–orbit coupling, which would split Ba 5p."], "structure": {"cell": {"a": 4.284, "c": 30.314}, "sites": [["Ba", "3a", 0, 0, 0], ["La", "3a", 0, 0, 0.218], ["La", "3a", 0, 0, 0.4535], ["Rh", "3a", 0, 0, 0.8363]], "relaxed_in": "r²SCAN", "starting_structure": "a calculated one from the Alexandria database"}, "values": {"filled_shells": {"Ba 5p": {"electrons_per_atom": 6.0, "centre_eV": -14.57, "lower_mark_eV": -14.8, "upper_mark_eV": -14.4}, "La 5d": {"electrons_per_atom": 2.1, "centre_eV": -1.75, "lower_mark_eV": -3.3, "upper_mark_eV": -0.3}, "La 4f": {"electrons_per_atom": 0.2, "centre_eV": -2.22, "lower_mark_eV": -3.1, "upper_mark_eV": -0.3}, "Rh 4d": {"electrons_per_atom": 8.3, "centre_eV": -2.82, "lower_mark_eV": -3.3, "upper_mark_eV": -2.4}}, "states_at_the_fermi_level_per_eV_per_atom": 0.75, "mean_states_per_eV_per_atom_in_ranges_from_the_fermi_level": {"−1.5 to 0 eV": 0.74, "−0.3 to 0 eV": 0.74, "0 to 0.3 eV": 0.99, "0 to 1.5 eV": 1.67}, "shares_at_the_fermi_level_percent": {"La 5d": 48, "Ba 5d": 30, "La 4f": 4, "Rh 4d": 2, "the rest": 15}, "states_at_the_fermi_level_per_eV_per_atom_of_its_element": {"Ba 5d": 0.88, "La 5d": 0.72, "La 4f": 0.063, "Rh 4d": 0.071}}, "ground_state": {"method": "r²SCAN", "program": "our DFT code", "energy_above_hull_meV_per_atom": null, "magnetic_order": "antiferromagnetic"}, "notes_on_the_results": {"notes": ["Within 1.5 eV of the Fermi level the density of states, per eV and atom and averaged over about 0.1 eV, is highest (2.31) at +1.20 eV. Within 1.5 eV of the Fermi level it is lowest (0.58) at −1.10 eV.", "The remaining notes are on the crystal's structure and ground state.", "The spin density's absolute value adds up to 1.10 μB per formula unit, and the moments within atomic spheres, without their signs, to 0.10. Before it's relaxed, this state lies 13.7 meV per atom below the one without spin. DFT often gives a metal weak moments that the real one lacks, so this one's may not be real.", "The energy above the hull has no value, since the competing phases weren't searched for spins that no one atom holds, which could lower them too."]}, "run_times": {"this_property": ["Our DFT code, r²SCAN single point with density of states, 2 runs (8 atoms, 10×10×10 k-mesh, 18×18×18 k-mesh for the density of states, spin-polarised): 8.9 to 9.1 min each on 16 vCPUs (Intel Xeon).", "Of these, the runs added for the analysis of the shells (methods run: r²SCAN) used 2.4 vCPU-hours.", "Of these, the runs added for the analysis of the Fermi level (methods run: r²SCAN) used 2.4 vCPU-hours.", "A calculation may also rest on runs that weren't added for it."]}}